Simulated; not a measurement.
{"material": "amorphous SiO₂/largely crystalline HfO₂ with an oxide layer of 75% Pm and 25% Eu", "family": "dipole layers between amorphous silica and largely crystalline hafnia", "design": {"dopant": "Eu", "codopant": "Pm", "share": 75}, "added_cations_1e14_per_cm2": {"Eu": 1.81, "Pm": 5.44}, "method": "Learned potentials made this structure. NEP89 quenched the two films, and PET-MAD relaxed them, and then, with every mass set to 25 u, melted the middle of the stack at 5000 K, held it at 3200 K for 4.5 ps, cooled it to 1400 K in 9 ps and then to 100 K, and relaxed it. r²SCAN in VASP at 420 eV (PAW, Γ point, dipole correction) then relaxed it for up to 12 steps, towards 0.12 eV/Å. Atoms tagged 0 stayed where the potentials put them, and those tagged 2 moved as one body. A threshold shift is the vacuum step of a blank, which is the same stack with a layer of HfO₂, less this stack's. The learned potential is poor for open 4f shells, so it melted Y in place of Eu, and only the DFT relaxation tells the two apart. There Eu is trivalent, with its 4f electrons held in the core, so their levels are left out of the gap. The learned potential is poor for open 4f shells, so it melted La in place of Pm, and only the DFT relaxation tells the two apart. There Pm is trivalent, with its 4f electrons held in the core, so their levels are left out of the gap. Our DFT code has no PAW file of Eu, Gd or Yb with 4f in the core, so VASP calculated these cells. The undoped ones are our DFT code's.", "check_against_measurements": "This method missed its check: for six elements, differences between mean shifts were 0.32 V off, where 0.25 was allowed and predicting no change gives 0.44. That supports a large change's direction, and not its size. The other quantities are unchecked. No measured shift was compared for Eu. No measured shift was compared for Pm.", "limits": "There is no silicon channel, gate metal or fixed charge, and the layer was put at the interface by hand. The potentials have no explicit long-range electrostatics. PET-MAD's energies favour large dipoles more than r²SCAN's do, so it probably exaggerates differences between layers. The slab's free faces can set its gap. The melt's height is fixed by an assumed volume for each oxide, which the added thickness mostly repeats.", "note": "This is one small glass. Its step scatters from glass to glass by 0.6 to 1.2 V, depending on the layer, so only the mean of many is a prediction. A state's shares are of its weight inside VASP's PAW spheres, and another division would give other shares.", "caution": "Some of these results are doubtful; see the notes after them.", "zero_of_the_shifts": "The blank only adds HfO₂ to HfO₂, which should shift nothing, yet its vacuum step lies 0.26 ± 0.05 V from that of the stack with no layer, for an unknown cause. So the zero of these shifts is unsure by about that much, and those from the blank were mostly more negative than the measured ones.", "threshold_shift_of_all_cells_V": {"mean": -0.5, "standard_error": 0.063, "cells": 128, "mean_from_the_stack_with_no_layer": -0.236}, "r2SCAN": {"vacuum_step_hafnia_less_silica_eV": -1.407, "slab_gap_eV": 3.956, "highest_filled_state_shares": {"Si": 0.0, "O": 0.9, "Hf": 0.01, "Eu": 0.0, "Pm": 0.09}, "lowest_empty_state_shares": {"Si": 0.0, "O": 0.15, "Hf": 0.85, "Eu": 0.0, "Pm": 0.0}, "threshold_shift_V": 0.003, "largest_force_left_eV_per_angstrom": 0.213, "dopants": {"Eu": {"effective_coordination_number": 5.69, "oxygen_bond_angstrom": 2.326, "share_of_its_oxygens_on_Si": 0.58, "share_of_its_oxygens_on_Hf": 0.33}, "Pm": {"effective_coordination_number": 5.03, "oxygen_bond_angstrom": 2.363, "share_of_its_oxygens_on_Si": 0.45, "share_of_its_oxygens_on_Hf": 0.41}}, "Si_O_Si_bridges": 43, "oxygens_on_one_Si": 10, "O_O_bonds": 0}, "structure_from_the_learned_potentials": {"cell_angstrom": [10.5, 10.5, 29.0], "elements": "Si O Si O O Si Si O Si O O O O Si O Si O O O O Si O Si O O Si Si Si O O O O Si O O Si O O O Si O O O Si O Si O O O O O O O Si Si O O O O O O O Si Si Si O Si O O Si O O O Hf O O O Hf Hf O Hf O O O O O O O O O O Hf O O O Hf O O O Hf O O O O O Hf O O O Hf O Hf O Hf Hf O Hf O O O O O Hf Hf O Hf Hf O O O Hf O Hf Hf O O Hf O O O Hf O Hf Hf O O O O Eu O O Pm O O O Pm Eu Pm O O Pm Pm Pm O", "tags": "00001100011011111111101000011110101011010100110101001100111000000000110012211121221212212221111111212211222122122122121112221111221221122122211111111111111111111111", "positions_angstrom": [[4.75, 7.036, 8.57], [2.42, 5.132, 5.824], [0.911, 1.338, 6.089], [9.968, 1.146, 5.32], [8.145, 9.835, 11.501], [7.33, 5.62, 9.251], [4.015, 5.354, 6.201], [6.361, 6.863, 8.78], [9.177, 10.267, 5.753], [10.452, 8.096, 10.023], [5.65, 0.488, 12.116], [8.077, 5.046, 7.922], [2.101, 7.77, 11.582], [4.411, 0.784, 11.175], [6.416, 4.598, 10.157], [0.443, 7.919, 11.615], [2.592, 4.195, 10.366], [10.474, 6.408, 11.979], [4.635, 0.986, 9.548], [2.204, 8.815, 9.155], [1.501, 4.691, 9.31], [4.184, 5.686, 7.81], [3.037, 8.529, 10.499], [8.884, 2.545, 8.034], [4.571, 6.675, 5.413], [6.017, 2.934, 6.176], [1.333, 4.062, 6.417], [8.278, 0.633, 10.603], [0.112, 9.001, 12.734], [6.385, 6.274, 12.291], [3.588, 9.841, 11.233], [9.097, 10.41, 7.393], [8.69, 8.384, 15.319], [2.568, 8.235, 5.432], [3.484, 2.048, 11.698], [8.727, 3.839, 7.061], [6.742, 3.626, 12.654], [7.154, 1.058, 9.547], [7.56, 3.459, 5.972], [9.684, 5.301, 11.121], [10.188, 4.301, 6.424], [4.6, 4.015, 15.12], [1.618, 2.688, 5.583], [0.97, 7.788, 8.785], [1.52, 6.27, 8.914], [8.26, 3.047, 12.684], [4.386, 8.223, 7.509], [2.279, 3.992, 13.087], [6.209, 0.022, 7.428], [9.701, 0.667, 9.79], [0.701, 8.116, 7.25], [10.209, 9.089, 5.232], [0.05, 4.466, 10.014], [3.152, 3.657, 11.784], [6.171, 10.5, 5.798], [0.667, 1.459, 7.688], [8.502, 6.048, 10.29], [4.472, 4.577, 12.023], [4.253, 7.506, 10.059], [5.818, 1.536, 5.337], [7.659, 10.104, 5.222], [1.819, 3.884, 7.939], [4.148, 8.184, 5.887], [5.887, 1.155, 8.538], [1.2, 8.951, 5.946], [4.926, 4.071, 5.784], [9.696, 1.158, 8.278], [5.078, 9.391, 5.297], [9.212, 4.274, 12.274], [6.046, 4.83, 11.755], [1.77, 10.483, 5.958], [5.759, 2.565, 7.747], [1.363, 7.723, 20.036], [4.164, 2.477, 23.353], [0.164, 9.48, 21.765], [6.532, 4.187, 20.149], [9.577, 9.744, 15.536], [5.051, 9.435, 19.69], [6.83, 7.726, 22.25], [1.786, 4.412, 16.114], [4.167, 5.975, 23.352], [3.021, 0.727, 23.775], [1.047, 0.699, 20.025], [5.463, 7.725, 23.723], [9.83, 7.214, 15.198], [0.166, 5.979, 21.765], [5.414, 9.479, 21.767], [1.377, 4.238, 19.982], [0.211, 4.226, 23.72], [7.94, 2.476, 21.962], [7.942, 5.977, 21.96], [2.574, 4.222, 18.171], [6.612, 5.967, 18.27], [9.111, 6.106, 18.08], [6.395, 9.357, 18.217], [5.13, 5.926, 19.633], [8.916, 9.74, 18.554], [6.761, 0.711, 16.309], [8.27, 4.227, 23.773], [10.465, 6.031, 19.672], [5.412, 2.478, 21.766], [3.022, 7.728, 23.774], [3.954, 0.735, 19.734], [1.18, 6.022, 18.044], [0.161, 2.476, 21.762], [9.416, 2.476, 23.349], [3.02, 4.227, 23.778], [1.275, 9.417, 17.969], [5.462, 4.226, 23.722], [9.418, 9.476, 23.353], [6.532, 0.774, 20.005], [9.415, 5.976, 23.35], [0.214, 0.728, 23.722], [7.858, 4.281, 18.473], [1.579, 4.227, 22.249], [2.692, 9.478, 21.963], [2.625, 0.713, 18.112], [5.414, 5.976, 21.765], [2.686, 7.611, 16.107], [8.398, 4.126, 16.516], [4.0, 4.208, 19.802], [8.272, 0.729, 23.777], [4.166, 9.477, 23.352], [6.829, 0.727, 22.251], [3.8, 5.889, 17.943], [0.086, 9.355, 19.619], [7.814, 7.754, 18.54], [6.536, 7.74, 20.158], [2.689, 2.478, 21.964], [2.693, 5.976, 21.963], [5.114, 2.522, 19.587], [5.462, 0.728, 23.724], [1.579, 0.726, 22.248], [2.637, 7.642, 18.136], [4.822, 8.006, 14.195], [7.941, 9.477, 21.969], [1.581, 7.727, 22.248], [4.016, 7.662, 19.77], [8.272, 7.724, 23.776], [0.213, 7.728, 23.721], [6.828, 4.227, 22.248], [9.366, 4.284, 19.834], [7.531, 0.708, 18.185], [0.082, 2.566, 19.63], [2.867, 0.49, 16.114], [3.762, 2.519, 17.907], [8.561, 1.828, 11.676], [0.786, 0.893, 14.145], [9.262, 0.186, 13.477], [7.758, 8.885, 14.065], [9.324, 7.714, 19.96], [6.574, 2.95, 15.528], [3.844, 9.401, 17.971], [7.622, 8.006, 16.479], [8.472, 2.349, 14.109], [6.206, 8.566, 12.336], [10.229, 5.422, 16.284], [1.325, 9.33, 15.128], [1.264, 2.415, 18.012], [8.947, 2.076, 18.636], [5.399, 9.261, 15.981], [2.246, 2.448, 14.896], [3.622, 5.854, 14.545], [6.478, 2.714, 18.051]]}, "structure_after_r2SCAN": {"cell_angstrom": [10.5, 10.5, 29.0], "elements": "Si O Si O O Si Si O Si O O O O Si O Si O O O O Si O Si O O Si Si Si O O O O Si O O Si O O O Si O O O Si O Si O O O O O O O Si Si O O O O O O O Si Si Si O Si O O Si O O O Hf O O O Hf Hf O Hf O O O O O O O O O O Hf O O O Hf O O O Hf O O O O O Hf O O O Hf O Hf O Hf Hf O Hf O O O O O Hf Hf O Hf Hf O O O Hf O Hf Hf O O Hf O O O Hf O Hf Hf O O O O Eu O O Pm O O O Pm Eu Pm O O Pm Pm Pm O", "tags": "00001100011011111111101000011110101011010100110101001100111000000000110012211121221212212221111111212211222122122122121112221111221221122122211111111111111111111111", "positions_angstrom": [[4.75, 7.036, 8.57], [2.42, 5.132, 5.824], [0.911, 1.338, 6.089], [9.968, 1.146, 5.32], [8.046, 9.759, 11.374], [7.318, 5.608, 9.237], [4.015, 5.354, 6.201], [6.361, 6.863, 8.78], [9.177, 10.267, 5.753], [10.433, 8.086, 10.006], [5.577, 0.391, 12.205], [8.077, 5.046, 7.922], [2.087, 7.737, 11.537], [4.399, 0.766, 11.21], [6.379, 4.563, 10.089], [0.432, 7.86, 11.581], [2.641, 4.188, 10.32], [10.488, 6.342, 11.937], [4.666, 0.982, 9.59], [2.199, 8.818, 9.134], [1.511, 4.682, 9.307], [4.184, 5.686, 7.81], [3.015, 8.545, 10.489], [8.884, 2.545, 8.034], [4.571, 6.675, 5.413], [6.017, 2.934, 6.176], [1.333, 4.062, 6.417], [8.267, 0.573, 10.535], [0.09, 8.921, 12.709], [6.508, 6.249, 12.134], [3.491, 9.884, 11.214], [9.097, 10.41, 7.393], [8.566, 8.177, 15.075], [2.568, 8.235, 5.432], [3.531, 2.079, 11.747], [8.727, 3.839, 7.061], [6.675, 3.564, 12.546], [7.174, 1.078, 9.494], [7.56, 3.459, 5.972], [9.676, 5.244, 11.094], [10.188, 4.301, 6.424], [4.422, 3.627, 14.883], [1.618, 2.688, 5.583], [0.97, 7.788, 8.785], [1.506, 6.262, 8.919], [8.196, 2.992, 12.592], [4.386, 8.223, 7.509], [2.225, 4.005, 13.017], [6.209, 0.022, 7.428], [9.716, 0.621, 9.774], [0.701, 8.116, 7.25], [10.209, 9.089, 5.232], [0.073, 4.404, 10.018], [3.163, 3.689, 11.756], [6.171, 10.5, 5.798], [0.667, 1.459, 7.688], [8.519, 5.999, 10.249], [4.451, 4.66, 12.022], [4.258, 7.543, 10.056], [5.818, 1.536, 5.337], [7.659, 10.104, 5.222], [1.819, 3.884, 7.939], [4.148, 8.184, 5.887], [5.887, 1.155, 8.538], [1.2, 8.951, 5.946], [4.926, 4.071, 5.784], [9.696, 1.158, 8.278], [5.078, 9.391, 5.297], [9.163, 4.232, 12.249], [6.032, 4.824, 11.686], [1.77, 10.483, 5.958], [5.759, 2.565, 7.747], [1.137, 7.45, 19.604], [3.92, 2.189, 22.914], [-0.08, 9.193, 21.326], [6.303, 3.902, 19.73], [9.43, 9.534, 15.421], [4.835, 9.128, 19.283], [6.586, 7.439, 21.811], [1.699, 4.117, 15.787], [3.923, 5.688, 22.913], [2.777, 0.44, 23.336], [0.837, 0.407, 19.612], [5.219, 7.438, 23.284], [9.721, 7.034, 14.912], [-0.078, 5.691, 21.325], [5.171, 9.192, 21.327], [1.154, 3.944, 19.584], [-0.033, 3.939, 23.28], [7.696, 2.189, 21.522], [7.699, 5.69, 21.52], [2.364, 3.934, 17.798], [6.396, 5.702, 17.886], [8.892, 5.822, 17.687], [6.152, 9.093, 17.8], [4.907, 5.646, 19.212], [8.664, 9.461, 18.226], [6.536, 0.437, 15.896], [8.027, 3.94, 23.333], [10.239, 5.739, 19.247], [5.168, 2.191, 21.327], [2.778, 7.44, 23.335], [3.753, 0.449, 19.33], [0.979, 5.716, 17.657], [-0.083, 2.188, 21.323], [9.172, 2.188, 22.91], [2.776, 3.94, 23.338], [1.062, 9.158, 17.541], [5.218, 3.938, 23.283], [9.175, 9.189, 22.914], [6.316, 0.501, 19.59], [9.171, 5.688, 22.911], [-0.03, 0.441, 23.283], [7.626, 4.028, 18.076], [1.335, 3.94, 21.81], [2.448, 9.19, 21.523], [2.448, 0.445, 17.745], [5.171, 5.689, 21.326], [2.438, 7.363, 15.737], [8.093, 3.904, 16.143], [3.794, 3.936, 19.378], [8.029, 0.442, 23.338], [3.922, 9.19, 22.912], [6.585, 0.44, 21.812], [3.591, 5.618, 17.501], [-0.136, 9.075, 19.193], [7.602, 7.478, 18.148], [6.298, 7.477, 19.742], [2.446, 2.19, 21.525], [2.449, 5.689, 21.524], [4.91, 2.242, 19.17], [5.218, 0.441, 23.285], [1.335, 0.439, 21.808], [2.407, 7.34, 17.766], [4.746, 7.79, 14.005], [7.697, 9.19, 21.53], [1.337, 7.44, 21.809], [3.79, 7.352, 19.373], [8.028, 7.437, 23.337], [-0.031, 7.441, 23.282], [6.584, 3.94, 21.809], [9.162, 3.986, 19.385], [7.318, 0.419, 17.776], [-0.136, 2.272, 19.203], [2.895, 0.195, 15.764], [3.554, 2.228, 17.536], [8.528, 1.797, 11.579], [0.71, 0.783, 14.072], [9.141, 0.13, 13.417], [7.725, 8.716, 13.798], [9.12, 7.426, 19.542], [6.388, 2.65, 15.232], [3.597, 9.09, 17.628], [7.448, 7.742, 16.149], [8.365, 2.275, 14.005], [6.175, 8.45, 12.279], [10.024, 5.107, 15.828], [1.134, 9.181, 14.963], [1.079, 2.128, 17.621], [8.746, 1.754, 18.227], [5.03, 9.168, 15.706], [2.304, 2.248, 14.631], [3.509, 5.611, 14.498], [6.273, 2.423, 17.643]]}, "notes_on_the_results": {"known_limit": "Where our DFT code holds a lanthanide's 4f shell in the core, it uses pslibrary's PAW files with an added f projector. That projector was set by agreement with VASP, so a repeat in VASP isn't wholly independent. "}, "run_times": ["melt and quench of 2 cells with the learned potential PET-MAD, 64 runs (164 atoms): 1,916 to 7,999 s each on 4 vCPUs (AMD EPYC, Intel Xeon).", "r²SCAN relaxation in VASP, 128 runs (164 atoms): 861 to 7,116 s each on 16 vCPUs (AMD EPYC, Intel Xeon).", "HSE06 single point in VASP, 4 runs (164 atoms): 1,146 to 2,007 s each on 16 vCPUs (AMD EPYC)."]}